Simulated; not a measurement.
{"step": "Ir(EtCp)(cod)* → Ir(cod)* + (EtCp)*", "covered_by": "NH*, 14 in the cell, or 7.7 a nm²", "abbreviations": {"EtCp": "ethylcyclopentadienyl, C7H9", "cod": "1,5-cyclooctadiene, C8H12"}, "face": "Ir(211)", "about": "Part of a network of reactions for the thermal atomic layer deposition of Ir on itself. The slab was cut from the crystal at rev-vdW-DF2's lattice (a = 3.859 Å), and is 8.5 Å thick, with its lowest 50% of atoms held. It has (111) terraces three atoms wide, between (100) steps. In rev-vdW-DF2's tests of this slab with Cl, CO and an adatom, a finer k-mesh than the energies' moved an energy of adsorption by up to 0.008 eV (0.4%), a wider cell (where the site was the same) by 0.009 eV (0.5%), and more held layers by 0.02 eV (1.2%), where the percentages are of those energies' mean size.", "method": "Plane-wave PAW DFT in our DFT code. rev-vdW-DF2 made the structures and vibrations, from starts that learned potentials proposed, and r²SCAN+rVV10, optB88-vdW and RPBE are single points on those structures. optB88-vdW is close kin to rev-vdW-DF2, so their agreement shows little. RPBE has no dispersion, so it binds large fragments too weakly, to the slab and to each other. A star marks what is adsorbed. Energies are electronic, with no zero-point energy unless they say so. PET-MAD ran with D3 dispersion. The slab is Ir120, with its lowest 60 atoms held, in a cell of 1.82 nm² by 30 Å, with a dipole correction. Its k-mesh is 2×2 shifted for structures and 2×2 shifted for energies, which are extrapolated from a Gaussian smearing of 0.2 eV. Each energy had a search for lower electronic states. rev-vdW-DF2's also tested for a magnet, and the other methods have spin only where it found one. In a bond or a structure the slab's atoms are marked (s) and the layer's (l), and z is from the slab's highest atom under the layer alone. Atoms count as bonded within 1.22 times the sum of their covalent radii plus 0.1 Å, and hollows of different stacking aren't told apart. Wavenumbers are with the slab held still, so by the reduced mass the stretch of a bond to one of its atoms is too low, by up to about half where that atom is much the lighter. The layer is held still too, so the stretch of a heavy atom's bond to one of its light atoms can be several times too low. The layer's copies are spectators, and whatever the equation names is added to them. Every structure has that same count, which stay whole on the slab but are arranged anew, and its energy is taken against the layer alone, as its own search arranged it, which needn't be the lowest way. What is added can squeeze the spectators into the rest of a small cell, which can cost more than on a wide face at this coverage. Only a metal atom that is added, bare or in a complex, may bond to spectators, and not if one of its ligands is their like. Any other bond to one counts as another species, and so as another step. Whether such a layer would form, or last at a process's temperature, isn't tested here. Each reactant and product is at its lowest found, in a cell of its own with the whole layer. But Ir(EtCp)(cod)* was sought by landing the free molecule, so a lower form may lie behind a barrier. A path may pass through such a form, and the values still count from the given one.", "the_layer_alone_in_rev-vdW-DF2": {"copies_by_their_bonds": {"N to 2 Ir": 7, "N to 3 Ir": 7}}, "search": "The learned potential PET-MAD began 64 scans, tried tops in 64 further arrangements of the spectators, and refined the lowest. A further search put DFT's top on the clean face among the spectators. DFT tried only the lowest few paths, and a lower one may exist. Moves between sites, of the spectators too, are taken to be faster than the step.", "known_errors": ["Against 15 barriers of small molecules on Ru, Rh, Ir and NiAl, derived from measurements (three are those of functionals that match molecular beams, one of them RPBE), the mean absolute error was 0.41 eV (46% of the mean size) in rev-vdW-DF2, 0.50 (55%) in r²SCAN+rVV10, 0.35 (39%) in optB88-vdW and 0.16 (18%) in RPBE. On average rev-vdW-DF2 put the 7 from the gas 0.56 eV (77%) too low, the 5 splittings on the surface 0.29 eV (31%) too low and the 3 recombinations 0.28 eV (22%) too high. In rev-vdW-DF2, 29 differences between them of over 0.2 eV (0.87 on average) were 58% off, and 86% had the right sign. So rev-vdW-DF2 missed our pass mark (0.2 eV and 25%, with differences under 50% off and 85% right in sign). RPBE met it. Trends between faces are barely tested. No measured case had a halogen, a precursor or a large ligand, or was on Mo or a silicide.", "In all 26 whole reactions that were checked against tabulated enthalpies (of metal halides, carbonyls and RuO₄), all four methods put the way from the gaseous precursor to the film too far uphill, by a mean 1.6 to 1.9 eV a molecule (47% to 57% of the mean size). Their spread doesn't show this error, and how it's shared among the steps is unknown.", "That check is of clean faces. Among spectators only two values were checked, water's binding among O on Ru and CO's barrier to burning among O on Rh (with 0.44 of a layer, against the measured 0.5), and the mean absolute error was 0.18 eV (20% of the mean size) in rev-vdW-DF2, 0.33 (37%) in r²SCAN+rVV10, 0.18 (21%) in optB88-vdW and 0.27 (30%) in RPBE. These are too few for a pass.", "A lower arrangement may exist. A fragment that is no step's reactant has seldom had such a start.", "Of 161 random states and tops on covered faces, a search twice as long from another seed found one lower by over 0.1 eV for 29 (18%), by 1.12 eV at most, and only a higher one for 25. It found one for 1 of the 2 that had none.", "In 14 random cases with no spin in the narrower cells, VASP's r²SCAN+rVV10 gave the saddles' heights over their two ends within 0.008 eV of this program's on average (1.0% of their mean size), and 0.04 eV at worst."], "outcome": "The top is a saddle that was converged on DFT's forces, with a negative curvature along its mode. DFT relaxations from its two sides gave the structures before and after it. Those could stop at 0.05 eV/Å, so either may be a shelf and no true minimum. It's the highest point of a path of several stages, not all of which DFT followed.", "top_above_the_reactants_eV": {"covered": {"rev-vdW-DF2": 1.17, "r²SCAN+rVV10": 1.18, "optB88-vdW": 1.13, "RPBE": 1.87, "range": "0.74 eV, 55% of their mean size (0.05 eV without RPBE)"}, "clean": {"r²SCAN+rVV10": 0.57, "optB88-vdW": 0.53, "RPBE": 0.15}}, "top_above_the_free_molecule_eV": {"covered": {"rev-vdW-DF2": 0.11, "r²SCAN+rVV10": -0.16, "optB88-vdW": -0.2, "RPBE": 2.44, "range": "2.64 eV, 363% of their mean size (0.31 eV without RPBE)", "signs": "differ"}, "clean": {"rev-vdW-DF2": -3.81, "r²SCAN+rVV10": -4.58, "optB88-vdW": -3.63, "RPBE": -0.46}}, "rise_of_the_top_from_the_clean_face_eV": {"r²SCAN+rVV10": 4.42, "optB88-vdW": 3.43, "RPBE": 2.9, "signs": "agree"}, "rates": {"about": "By transition-state theory, at kT/h over the highest in free energy of the top and the two sides, with no tunnelling, diffusion or count of equivalent paths. Where two fragments meet, a constant is per site, and is to be multiplied by both coverages. The adsorbate's atoms vibrate harmonically on a rigid slab, with imaginary modes and those under 50 cm⁻¹ raised to that, which understates the entropy of what is loosely bound. They leave out the layer's own vibrations and the entropy of its arrangements. The products apart have no energy here, so no rise to them is counted.", "°C": [200, 300, 400], "forward": {"rev-vdW-DF2_zero_point_change_to_the_top_eV": -0.07, "rev-vdW-DF2_prefactor_over_the_top_at_300_°C_per_s": "5.5e+12", "log10_rate_constant_per_s": {"rev-vdW-DF2": [0.9, 3.1, 4.6], "r²SCAN+rVV10": [0.9, 3.0, 4.5], "optB88-vdW": [1.4, 3.4, 4.9], "RPBE": [-6.4, -3.0, -0.6], "range": [7.8, 6.4, 5.5], "range_without_RPBE": [0.5, 0.4, 0.4]}}, "from_the_gas": {"about": "Of an ideal gas that is trapped at every collision, and then either leaves or takes this step, on 15 sites a nm². It assumes a free way to where the path begins, which may be a ready hole in the layer, so the real chance may be orders of magnitude lower.", "collisions_per_site_and_s_at_10_Pa": [4100.0, 3700.0, 3400.0], "log10_chance_per_collision_if_the_way_in_is_free": {"rev-vdW-DF2": [-6.4, -6.1, -5.8], "r²SCAN+rVV10": [-3.6, -3.7, -3.8], "optB88-vdW": [-3.1, -3.4, -3.5], "RPBE": [-31.3, -26.6, -23.3], "range": [28.2, 23.2, 19.8], "range_without_RPBE": [3.3, 2.7, 2.3]}}}, "in_rev-vdW-DF2": {"apart": {"Ir(EtCp)(cod)*": "it lies clear of the slab"}, "along_the_path": {"before": {"eV_against_the_top_on_the_structures_mesh": -0.01, "parting_Ir1–C12_Å": 2.38, "bonded": "Ir to 1 Ir; Ir to a spectator's N"}, "top": {"eV_against_the_top_on_the_structures_mesh": 0.0, "parting_Ir1–C12_Å": 2.51, "bonded": "Ir to 1 Ir; Ir to a spectator's N"}, "after": {"eV_against_the_top_on_the_structures_mesh": -0.49, "parting_Ir1–C12_Å": 3.89, "bonded": "Ir to 2 Ir; C to 1 Ir; Ir to a spectator's N"}}, "at_the_top": {"bonds_to_the_slab_Å": {"Ir1–Ir(s)": [2.85]}, "own_bonds_Å": {"C2–C6": 1.53, "C6–C9": 1.5, "C9–C10": 1.39, "C10–C12": 1.44, "C12–C14": 1.44, "C9–C16": 1.45, "C14–C16": 1.39, "Ir1–C18": 2.1, "Ir1–C20": 2.17, "C18–C20": 1.44, "C20–C22": 1.52, "C22–C25": 1.54, "Ir1–C28": 2.14, "C25–C28": 1.52, "Ir1–C30": 2.1, "C28–C30": 1.44, "C30–C32": 1.52, "C18–C35": 1.53, "C32–C35": 1.54}, "bader_charge_e": 0.05, "bader_charges_e": {"Ir1": 0.6, "C2": 0.03, "C6": 0.06, "C9": -0.07, "C10": -0.05, "C12": -0.17, "C14": -0.06, "C16": -0.11, "C18": -0.09, "C20": -0.12, "C22": 0.06, "C25": 0.05, "C28": -0.09, "C30": -0.06, "C32": 0.06, "C35": 0.05}, "work_function_eV": {"the_layer_alone": 3.64, "with_it": 3.83}, "wavenumbers_cm-1": "5 36 41 47 57 62 70 85 93 100 126 135 176 183 198 213 222 251 275 323 324 385 398 406 461 495 522 554 585 591 635 682 691 706 716 755 782 786 796 805 814 829 849 853 872 878 888 952 954 958 974 978 987 996 998 1033 1047 1052 1055 1069 1128 1149 1162 1182 1199 1206 1210 1216 1245 1270 1276 1292 1293 1302 1305 1327 1339 1344 1362 1387 1392 1410 1424 1426 1430 1439 1449 1452 1466 1494 2881 2883 2897 2928 2933 2940 2942 2948 2950 2960 2968 2974 2980 2987 3001 3009 3028 3030 3080 3114 3139", "to_the_nearest_spectators_Å": ["Ir1–N(l) 2.00", "H21–H(l) 1.86", "H15–H(l) 2.14"], "structure_Å": "Ir1 0.00 0.00 2.58; C2 5.96 -0.50 4.96; H3 6.52 -0.07 5.80; H4 5.73 -1.55 5.22; H5 6.64 -0.52 4.08; C6 4.68 0.29 4.67; H7 4.94 1.34 4.45; H8 4.09 0.32 5.60; C9 3.84 -0.25 3.55; C10 3.16 0.50 2.60; H11 3.20 1.58 2.48; C12 2.35 -0.39 1.80; H13 1.81 -0.12 0.88; C14 2.63 -1.73 2.26; H15 2.22 -2.63 1.80; C16 3.51 -1.64 3.33; H17 3.86 -2.48 3.94; C18 -1.15 1.56 3.41; H19 -1.77 1.95 2.61; C20 0.24 1.97 3.44; H21 0.54 2.73 2.71; C22 1.03 2.03 4.73; H23 2.08 2.22 4.48; H24 0.70 2.87 5.37; C25 0.94 0.69 5.50; H26 1.89 0.50 6.02; H27 0.17 0.74 6.29; C28 0.64 -0.48 4.57; H29 1.46 -1.20 4.48; C30 -0.68 -0.98 4.31; H31 -0.77 -2.06 4.13; C32 -1.94 -0.34 4.88; H33 -2.80 -0.77 4.34; H34 -2.07 -0.61 5.94; C35 -1.93 1.18 4.67; H36 -2.96 1.55 4.57; H37 -1.50 1.69 5.55; Ir(s) -0.99 -0.11 -0.08; N(l) -0.84 -1.43 1.46; H(l) 1.32 2.90 1.02; H(l) 0.58 -3.95 2.17"}}, "notes": ["Ir(EtCp)(cod)* is bound differently on the clean face (Ir to 5 Ir; C to 1 Ir (×5)), so the two faces' values are of unlike states.", "The two faces' tops are bound in unlike ways, so their difference includes a change of path.", "In RPBE the reactant lies above the free molecule at this structure, so barriers and rates from that state mean little there."], "doubts": ["The barrier to getting through the layer from the gas has no estimate here, and may be what limits this step.", "Some of these results are doubtful; see the notes after them."], "notes_on_the_results": {"doubts": ["In rev-vdW-DF2 1 of 5 starts of Ir(EtCp)(cod)* didn't stay as they were. The lowest of those bonded to a spectator, or changed or pushed off one, 0.13 eV above the given state.", "Ir(EtCp)(cod)* on the clean face has a ring that lies on the slab, and holds its Ir by only one carbon, so it's well on the way to splitting.", "On a rigid slab the saddle has no imaginary mode, so its lowest one is left out of the rates."]}, "run_times": ["a search for a fragment's layers with the learned potential PET-MAD (200 atoms): 4,865 s on 16 vCPUs (AMD EPYC).", "anneals by molecular dynamics, and relaxations with a learned potential, and not DFT (148 atoms): 34 s on one shared H100.", "relaxations with a learned potential, and not DFT (148 atoms): 1 s on one shared H100.", "rev-vdW-DF2 relaxation of a slab in our DFT code, 4 runs (148 atoms): 391 to 1,111 s each on 16 vCPUs (AMD EPYC, Intel Xeon).", "rev-vdW-DF2 single point on a slab in our DFT code, with a search for lower electronic states, 3 runs (148 atoms): 142 to 1,138 s each on 16 vCPUs (Intel Xeon).", "a search for a fragment's poses with the learned potential PET-MAD (157 atoms): 911 s on 16 vCPUs (AMD EPYC).", "a search for a step's saddles with the learned potential PET-MAD, 3 runs (157 to 185 atoms): 1,239 to 12,251 s each on 16 vCPUs (AMD EPYC).", "a search for a fragment's poses among spectators with the learned potential PET-MAD (185 atoms): 1,502 s on 16 vCPUs (Intel Xeon).", "rev-vdW-DF2 search for a saddle and its ends in our DFT code, with the learned potential PET-MAD choosing the steps (185 atoms): 7,652 s on 16 vCPUs (Intel Xeon).", "r²SCAN+rVV10 single point on a slab in our DFT code, with a search for lower electronic states, 2 runs (148 to 185 atoms): 290 to 505 s each on 16 vCPUs (AMD EPYC).", "optB88-vdW single point on a slab in our DFT code, with a search for lower electronic states, 2 runs (148 to 185 atoms): 127 to 159 s each on 16 vCPUs (AMD EPYC, Intel Xeon).", "RPBE single point on a slab in our DFT code, with a search for lower electronic states, 2 runs (148 to 185 atoms): 105 to 371 s each on 16 vCPUs (Intel Xeon).", "a run of our DFT code that needed more memory (185 atoms): 915 s on 16 vCPUs (AMD EPYC).", "rev-vdW-DF2 single point on a slab in our DFT code, with a search for lower electronic states (185 atoms): 381 s on 32 vCPUs (AMD EPYC).", "rev-vdW-DF2 force constants of an adsorbate by finite differences in our DFT code, 7 runs (185 atoms): 1,479 to 4,534 s each on 16 vCPUs (AMD EPYC, Intel Xeon)."]}